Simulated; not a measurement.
{"formula": "C14H18O8", "space_group": "P2_1", "property": "orbital make-up of the electronic states", "method": {"name": "r²SCAN+rVV10, with Löwdin's projections of the states", "program": "our DFT code", "known_error": "In our tests on 61 crystals, our DFT code and VASP agreed within 0.05 eV on a centre and 1 point on a share nine times in ten, but another choice of orbitals often changes a share by 10 to 60% of itself, and typically moves a centre by 0.1 eV, or by 0.3 for an early metal's d and 0.7 for a metal's p."}, "notes": ["Our DFT code projects the states on free atoms' orbitals, made orthogonal by Löwdin's method, and our own script averages over energy, so counts and shares are approximate.", "A shell's centre is the mean energy of the middle 80% of its filled states, over all its element's atoms, and its marks are the means around their 10% and 90% points. Its count includes its share of the bonds, so a formally empty shell has one too.", "What a shell has below the lowest energy that is counted, as in the 2s bands of N, O and F, is left out, so its count can be short.", "Energies are from the valence-band top, and states are counted down to −12 eV. A shell may have gaps between its marks, so its centre is a mean and needn't be a level. Weight in a distant band can pull a mark far out, and the centre too.", "The shares of the highest filled and the lowest empty state are means over any states that are degenerate with them. Those within 0.3 eV can differ, since a flatter band nearby can outweigh that state.", "The rest of the states lies in shells that aren't named, such as most elements' outer s, or in no orbital, as between the atoms.", "The remaining notes are on the crystal's structure and ground state.", "In a crystal of molecules, the gap in r²SCAN+rVV10 was typically 35 to 45% narrower than by G₀W₀ in our tests."], "caution": "The crystal's structure or ground state is in some doubt; see the notes after the results.", "values": {"filled_shells": {"C 2p": {"electrons_per_atom": 2.6, "centre_eV": -4.63, "lower_mark_eV": -8.2, "upper_mark_eV": -1.6}, "H 1s": {"electrons_per_atom": 0.7, "centre_eV": -4.5, "lower_mark_eV": -8.5, "upper_mark_eV": -2.3}, "O 2p": {"electrons_per_atom": 4.5, "centre_eV": -3.3, "lower_mark_eV": -7.5, "upper_mark_eV": -0.4}}, "shares_within_0.3_eV_of_the_valence_band_top_percent": {"C 2p": 48, "O 2p": 46, "H 1s": 4, "the rest": 2}, "shares_within_0.3_eV_of_the_conduction_band_bottom_percent": {"C 2p": 71, "O 2p": 15, "H 1s": 8, "the rest": 7}, "shares_of_the_highest_filled_state_percent": {"C 2p": 48, "O 2p": 47, "H 1s": 4, "the rest": 2}, "shares_of_the_lowest_empty_state_percent": {"C 2p": 75, "O 2p": 10, "H 1s": 8, "the rest": 8}}, "structure": {"cell": {"a": 10.669, "b": 6.157, "c": 10.988, "beta": 98.85}, "sites": [["C", "2a", 0.0263, 0, 0.3901], ["C", "2a", 0.0594, 0.8248, 0.7807], ["C", "2a", 0.0657, 0.3631, 0.3038], ["C", "2a", 0.098, 0.5353, 0.6341], ["C", "2a", 0.1231, 0.1448, 0.3476], ["C", "2a", 0.1281, 0.0568, 0.9515], ["C", "2a", 0.1552, 0.723, 0.7087], ["C", "2a", 0.1965, 0.2643, 0.9842], ["C", "2a", 0.2355, 0.6106, 0.2894], ["C", "2a", 0.3212, 0.6886, 0.2035], ["C", "2a", 0.3428, 0.1968, 0.4305], ["C", "2a", 0.3674, 0.7539, 0.8223], ["C", "2a", 0.4302, 0.2385, 0.5476], ["C", "2a", 0.4672, 0.6227, 0.9003], ["H", "2a", 0.044, 0.7192, 0.857], ["H", "2a", 0.0639, 0.8591, 0.4426], ["H", "2a", 0.0521, 0.4641, 0.3826], ["H", "2a", 0.1282, 0.3974, 0.9691], ["H", "2a", 0.1653, 0.0698, 0.2731], ["H", "2a", 0.164, 0.4238, 0.6014], ["H", "2a", 0.1928, 0.8469, 0.6523], ["H", "2a", 0.2367, 0.2622, 0.0812], ["H", "2a", 0.2679, 0.2899, 0.9249], ["H", "2a", 0.272, 0.6908, 0.1091], ["H", "2a", 0.3566, 0.8494, 0.2318], ["H", "2a", 0.4016, 0.5761, 0.2108], ["H", "2a", 0.4143, 0.1203, 0.6176], ["H", "2a", 0.4087, 0.3988, 0.582], ["H", "2a", 0.4404, 0.1932, 0.1039], ["H", "2a", 0.4642, 0.4546, 0.869], ["H", "2a", 0.4497, 0.6232, 0.9958], ["H", "2a", 0.4717, 0.7351, 0.4681], ["O", "2a", 0.1089, 0.0283, 0.8281], ["O", "2a", 0.0948, 0.928, 0.0236], ["O", "2a", 0.1465, 0.4745, 0.2316], ["O", "2a", 0.2221, 0.1755, 0.4521], ["O", "2a", 0.2447, 0.6565, 0.3977], ["O", "2a", 0.2608, 0.6347, 0.7929], ["O", "2a", 0.3785, 0.9399, 0.7904], ["O", "2a", 0.3728, 0.186, 0.3287]], "relaxed_in": "r²SCAN+rVV10", "starting_structure": "a measured one from the Crystallography Open Database"}, "ground_state": {"method": "r²SCAN+rVV10", "program": "our DFT code", "energy_above_hull_meV_per_atom": 204, "magnetic_order": "none"}, "notes_on_the_results": {"notes": ["The remaining notes are on the crystal's structure and ground state.", "The crystal's relaxation moved far from the starting structure.", "Its volume ends 8% smaller and its cell's b ends 7% shorter than in the measured structure from which it began. The calculation leaves out thermal and zero-point expansion."]}, "run_times": {"this_property": ["Our DFT code, r²SCAN+rVV10 single point with density of states (80 atoms, 36 k-points, 270-point k-mesh for the density of states): 6.8 min on 16 vCPUs (Intel Xeon)."]}}